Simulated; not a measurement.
{"formula": "Ca10VO4(PO4)5F2", "space_group": "Pm", "property": "Bader charges", "method": {"name": "r²SCAN, with Bader's analysis of the density", "program": "our DFT code", "known_error": "In our tests on over 100 crystals, our DFT code's and VASP's mean charges of an element differed by 0.01 e in the median, and by about 0.3 e at most, in perchlorates, where our DFT code's match a calculation with all the electrons."}, "notes": ["Sites are numbered by element in the order of the structure's list, and are given only where an element's atoms differ by 0.05 e or more.", "A Bader charge is not an oxidation state: in a salt it's usually smaller, and in an alloy it also counts how the atoms share the space.", "Our own script averages the atoms' charges, and gives any maximum of the density on a bond between two like atoms of a non-metal or metalloid to those atoms.", "The remaining notes are on the crystal's structure and ground state.", "In our tests on thirteen oxides of pentavalent V, the gap in r²SCAN was from 13% narrower than the measured one to 30% wider, and more often wider."], "structure": {"cell": {"a": 9.405, "b": 6.882, "c": 9.417, "beta": 119.63}, "sites": [["Ca", "1a", 0, 0, 0], ["Ca", "1a", 0.2407, 0, 0.5007], ["Ca", "1a", 0.4841, 0, 0.2568], ["Ca", "1b", 0.242, 0.5, 0.0059], ["Ca", "1b", 0.485, 0.5, 0.4987], ["Ca", "1b", 1.002, 0.5, 0.2528], ["Ca", "2c", 0.5713, 0.2522, 0.9161], ["Ca", "2c", 0.9087, 0.2496, 0.5907], ["V", "1a", 0.8439, 0, 0.2226], ["P", "1a", 0.2688, 0, 0.8864], ["P", "1a", 0.6107, 0, 0.6529], ["P", "1b", 0.2123, 0.5, 0.6206], ["P", "1b", 0.6411, 0.5, 0.2822], ["P", "1b", 0.8684, 0.5, 0.8489], ["O", "1a", 0.0824, 0, 0.7736], ["O", "1a", 0.3596, 0, 0.7871], ["O", "1a", 0.6346, 0, 0.1188], ["O", "1a", 0.7068, 0, 0.8419], ["O", "1a", 0.7267, 0, 0.582], ["O", "1a", 0.929, 0, 0.4301], ["O", "1b", 0.1179, 0.5, 0.7163], ["O", "1b", 0.3977, 0.5, 0.7386], ["O", "1b", 0.5701, 0.5, 0.0957], ["O", "1b", 0.7507, 0.5, 0.9174], ["O", "1b", 0.7723, 0.5, 0.6597], ["O", "1b", 0.8306, 0.5, 0.3735], ["O", "2c", 0.1599, 0.3204, 0.5087], ["O", "2c", 0.3223, 0.1804, 0.9976], ["O", "2c", 0.4986, 0.1801, 0.5962], ["O", "2c", 0.5842, 0.3194, 0.3376], ["O", "2c", 0.9058, 0.1939, 0.1572], ["O", "2c", 0.9807, 0.3203, 0.9037], ["F", "1a", 0.2384, 0, 0.2539], ["F", "1b", 0.2446, 0.5, 0.2509]], "relaxed_in": "r²SCAN", "starting_structure": "a calculated one from the Materials Project"}, "values": {"mean_charges_e": {"Ca": 1.66, "V": 2.22, "P": 3.87, "O": -1.52, "F": -0.85}, "charges_of_unlike_sites_e": {"O1": -1.59, "O2": -1.59, "O3": -1.2, "O4": -1.59, "O5": -1.59, "O6": -1.19, "O7": -1.59, "O8": -1.59, "O9": -1.59, "O10": -1.59, "O11": -1.59, "O12": -1.59, "O13": -1.59, "O14": -1.59, "O15": -1.59, "O16": -1.59, "O17": -1.14, "O18": -1.59}, "mean_basin_volumes_Å3": {"Ca": 11.8, "V": 7.3, "P": 2.7, "O": 14.8, "F": 17.3}}, "ground_state": {"method": "r²SCAN", "program": "our DFT code", "energy_above_hull_meV_per_atom": 2, "magnetic_order": "none"}, "run_times": {"this_property": ["Our DFT code, r²SCAN single point with Bader charges (42 atoms, 80 k-points): 51 s on 16 vCPUs (AMD EPYC)."]}}